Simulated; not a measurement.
{"formula": "Ti5AlTe2", "space_group": "I4/mcm", "property": "electric field gradients and quadrupole couplings", "method": {"name": "r²SCAN", "program": "dft", "known_error": "In our tests on 74 crystals, none a known magnet or with a U, 83 quadrupole couplings lay typically 10% from the measured ones, but small ones can be far off, and in four salts with nearly degenerate d orbitals Fe's Mössbauer splittings were mostly 1.6 to 3 times too large."}, "notes": ["The gradients are for atoms at rest. Vzz is the tensor's principal value of largest size. A coupling is the size of eQVzz/h, for the isotope's tabulated quadrupole moment Q (Stone, IAEA, INDC(NDS)-0833, 2021). A site's number counts its element's sites in the structure's order.", "Spin–orbit coupling is left out, which can move the gradients at and beside Te. In our tests it moved some heavy elements' by next to nothing, and Bi's in Bi₂Se₃ by over half.", "The gradients are those of the magnetic state, whose order, uneven filling of the orbitals or slight distortion can give a site a gradient or an asymmetry that the structure's symmetry forbids. Where it makes a site's atoms differ, the largest is given. An NQR line leaves out the hyperfine field of that order, which would split it."], "caution": "Some of these results are doubtful; see the notes after them.", "values": {"sites": {"Ti1": {"Vzz_1e21_V_per_m2": -4.32, "asymmetry": 0.0, "isotope": "49Ti", "quadrupole_coupling_size_MHz": 25.8, "highest_NQR_line_MHz": 5.53}, "Ti2": {"Vzz_1e21_V_per_m2": -2.62, "asymmetry": 0.91, "isotope": "49Ti", "quadrupole_coupling_size_MHz": 15.6, "highest_NQR_line_MHz": 3.05}, "Al": {"Vzz_1e21_V_per_m2": 0.46, "asymmetry": 0.0, "Vzz_axis": "along c (towards a neighbouring Al)", "isotope": "27Al", "quadrupole_coupling_size_MHz": 1.63, "highest_NQR_line_MHz": 0.49}, "Te": {"Vzz_1e21_V_per_m2": 12.1, "asymmetry": 0.76}}}, "structure": {"cell": {"a": 10.401, "c": 5.234}, "sites": [["Ti", "4b", 0, 0.5, 0.25], ["Ti", "16k", 0.0743, 0.2178, 0], ["Al", "4a", 0, 0, 0.25], ["Te", "8h", 0.1638, 0.6638, 0]], "relaxed_in": "r²SCAN", "starting_structure": "a guess, made by putting other elements into another crystal's structure, and relaxing or resizing it with learned potentials"}, "ground_state": {"method": "r²SCAN", "program": "dft", "energy_above_hull_meV_per_atom": 30, "magnetic_order": "ferromagnetic", "kind_of_order_is_decided_in_this_method": false}, "notes_on_the_results": {"notes": ["By Löwdin's projections, Al's p orbital along the axis of Vzz holds 0.82 electrons, and the two across it 0.98 each on average. These counts move charge from anions to cations, so they compare only between sites with like neighbours, and to about 0.03 electron. In our tests an imbalance of under 0.2 electron followed the gradient poorly.", "At Ti1, Ti2 and Te, a coarser mesh of k-points may change the gradient by up to a quarter, or by 0.04 × 10²¹ V/m² where it is small.", "Where the asymmetry is near 1, Vzz's sign and axis say little.", "The remaining notes are on the crystal's structure and ground state.", "The magnetic order is undecided, since the lowest states are too close to rank with confidence. DFT often gives a metal weak moments that the real one lacks, so this one's may not be real."]}, "run_times": {"this_property": ["r²SCAN single point with electric field gradients, 2 runs (16 atoms, spin-polarised): 40 s (648 k-points) and 51 s (320 k-points) on 16 vCPUs.", "r²SCAN single point (16 atoms, 320 k-points, spin-polarised): 38 s on 16 vCPUs (AMD EPYC).", "Together these used 34 vCPU-minutes."]}}